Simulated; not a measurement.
{"material": "amorphous SiO₂/largely crystalline HfO₂ with an oxide layer of 75% Pb and 25% Ta", "family": "dipole layers between amorphous silica and largely crystalline hafnia", "design": {"dopant": "Pb", "codopant": "Ta", "share": 25}, "added_cations_1e14_per_cm2": {"Pb": 5.44, "Ta": 1.81}, "method": "Learned potentials made this structure. NEP89 quenched the two films, and PET-MAD relaxed them, and then, with every mass set to 25 u, melted the middle of the stack at 5000 K, held it at 3200 K for 4.5 ps, cooled it to 1400 K in 9 ps and then to 100 K, and relaxed it. r²SCAN at 500 eV (PAW, Γ point, dipole correction) then relaxed it for up to 12 steps, towards 0.12 eV/Å. Atoms tagged 0 stayed where the potentials put them, and those tagged 2 moved as one body. The undoped stacks' and crystalline oxides' values were calculated beforehand in the DFT code, with the same PAW files. A threshold shift is the vacuum step of a blank, which is the same stack with a layer of HfO₂, less this stack's.", "check_against_measurements": "This method missed its check: for six elements, differences between mean shifts were 0.32 V off, where 0.25 was allowed and predicting no change gives 0.44. That supports a large change's direction, and not its size. The other quantities are unchecked. No measured shift was compared for Pb.", "limits": "There is no silicon channel, gate metal or fixed charge, and the layer was put at the interface by hand. The potentials have no explicit long-range electrostatics. PET-MAD's energies favour large dipoles more than r²SCAN's do, so it probably exaggerates differences between layers. The slab's free faces can set its gap. The melt's height is fixed by an assumed volume for each oxide, which the added thickness mostly repeats.", "note": "This is one small glass. Its step scatters from glass to glass by 0.6 to 1.2 V, depending on the layer, so only the mean of many is a prediction. A state's shares are as the DFT code divides it among the atoms, and another division would give other shares.", "zero_of_the_shifts": "The blank only adds HfO₂ to HfO₂, which should shift nothing, yet its vacuum step lies 0.26 ± 0.05 V from that of the stack with no layer, for an unknown cause. So the zero of these shifts is unsure by about that much, and those from the blank were mostly more negative than the measured ones.", "threshold_shift_of_all_cells_V": {"mean": -0.718, "standard_error": 0.073, "cells": 128, "mean_from_the_stack_with_no_layer": -0.453}, "r2SCAN": {"vacuum_step_hafnia_less_silica_eV": -0.003, "slab_gap_eV": 3.385, "highest_filled_state_shares": {"O": 0.95, "Si": 0.0, "Hf": 0.05, "Pb": 0.0, "Ta": 0.0}, "lowest_empty_state_shares": {"O": 0.41, "Si": 0.02, "Hf": 0.04, "Pb": 0.39, "Ta": 0.14}, "threshold_shift_V": -1.287, "largest_force_left_eV_per_angstrom": 0.524, "dopants": {"Pb": {"effective_coordination_number": 2.76, "oxygen_bond_angstrom": 2.285, "share_of_its_oxygens_on_Si": 0.07, "share_of_its_oxygens_on_Hf": 0.71}, "Ta": {"effective_coordination_number": 4.85, "oxygen_bond_angstrom": 1.94, "share_of_its_oxygens_on_Si": 0.11, "share_of_its_oxygens_on_Hf": 0.56}}, "Si_O_Si_bridges": 46, "oxygens_on_one_Si": 4, "O_O_bonds": 0}, "structure_from_the_learned_potentials": {"cell_angstrom": [10.5, 10.5, 30.0], "elements": "O Si O Si O O O Si Si Si Si O O O O O O O Si O O O O O O O O Si Si O O O Si Si Si Si O O O O O Si O Si Si O O Si O O O Si Si Si O O Si O O O O O O O O O O Si Si O O Si O O O Hf Hf O O O O Hf Hf O O Hf O O O Hf Hf O Hf O O O O O O Hf Hf Hf O Hf Hf O O O O O O O O O Hf Hf Hf O O O O Hf Hf O O O Hf O O Hf O Hf Hf O Hf O O O O Hf O O O O Pb Pb O O O O O O Pb O Pb Ta O O O Pb Pb Ta O", "tags": "0001110010001000011100110010001011000011000011100001111111001111101111101221112211222212211111211122221112111111111222212222221111212121221222221111111111111111111", "positions_angstrom": [[5.39, 8.342, 5.963], [2.246, 3.444, 6.047], [2.34, 6.485, 8.031], [3.586, 8.921, 11.101], [9.1, 5.153, 10.836], [6.409, 9.241, 13.203], [1.194, 2.421, 5.329], [0.856, 8.887, 6.545], [7.728, 4.432, 10.254], [4.861, 2.137, 6.661], [2.404, 6.354, 6.402], [0.125, 1.775, 7.654], [9.576, 9.602, 10.558], [1.341, 10.381, 6.108], [5.27, 7.155, 8.279], [6.27, 3.005, 6.673], [5.158, 4.375, 8.522], [3.228, 3.736, 9.966], [1.995, 1.118, 11.208], [5.561, 6.756, 12.94], [3.773, 2.955, 5.754], [7.704, 4.504, 8.557], [8.862, 10.462, 12.956], [3.959, 4.775, 12.223], [3.962, 6.274, 6.033], [1.108, 8.76, 8.143], [2.476, 8.017, 10.296], [6.443, 4.4, 7.526], [5.823, 9.786, 6.577], [7.312, 9.922, 5.988], [7.271, 0.396, 10.295], [1.628, 7.661, 5.807], [5.558, 5.217, 12.454], [6.797, 1.707, 11.117], [0.986, 2.712, 8.634], [5.941, 8.342, 9.134], [6.418, 5.698, 6.534], [5.719, 9.681, 8.205], [3.133, 10.494, 10.983], [0.181, 8.536, 12.777], [4.353, 1.982, 8.213], [0.433, 1.247, 6.151], [5.031, 0.62, 6.103], [8.786, 10.09, 6.54], [10.081, 9.83, 12.095], [5.03, 8.596, 10.444], [3.807, 8.632, 12.694], [1.553, 7.498, 9.044], [9.752, 8.802, 6.278], [9.444, 0.815, 5.689], [1.853, 4.984, 5.712], [2.78, 3.958, 11.488], [0.143, 5.131, 10.294], [5.178, 8.221, 13.553], [0.758, 0.485, 12.042], [2.48, 2.453, 12.08], [7.339, 0.031, 13.597], [5.409, 2.373, 10.542], [0.121, 3.906, 9.282], [8.699, 10.322, 8.156], [7.512, 8.351, 9.519], [6.447, 5.1, 11.04], [6.18, 4.299, 13.606], [0.371, 6.61, 9.709], [1.491, 1.699, 9.792], [2.088, 3.343, 7.646], [1.322, 4.78, 11.431], [8.279, 9.815, 9.624], [4.572, 3.102, 9.339], [7.883, 2.893, 10.786], [6.71, 1.302, 12.691], [5.295, 6.881, 6.677], [9.721, 1.361, 16.251], [7.673, 0.574, 24.667], [7.345, 9.324, 22.853], [4.769, 5.828, 20.557], [9.985, 5.93, 20.56], [9.546, 10.371, 18.779], [10.114, 0.579, 24.616], [4.816, 9.33, 22.657], [5.802, 8.689, 18.7], [7.145, 4.731, 15.318], [0.983, 4.074, 23.142], [2.422, 4.072, 24.668], [4.863, 7.578, 24.615], [8.819, 5.824, 24.242], [5.639, 4.011, 20.984], [7.673, 4.074, 24.671], [2.096, 2.324, 22.854], [1.592, 4.084, 19.049], [5.067, 9.3, 20.445], [3.711, 0.199, 19.926], [7.291, 7.183, 19.263], [2.743, 2.53, 19.741], [2.423, 0.573, 24.668], [5.508, 2.511, 18.791], [4.871, 8.245, 15.149], [7.158, 0.57, 17.787], [7.345, 2.325, 22.855], [3.568, 5.823, 24.243], [3.568, 9.322, 24.242], [6.233, 4.075, 23.143], [8.751, 3.73, 14.561], [2.216, 7.291, 19.246], [10.32, 9.348, 20.401], [2.095, 9.324, 22.854], [9.081, 5.266, 16.887], [8.915, 7.888, 20.179], [0.839, 7.549, 21.008], [7.48, 7.429, 17.242], [5.987, 0.594, 21.013], [0.612, 6.048, 18.864], [0.045, 3.068, 18.271], [3.253, 7.588, 17.481], [4.669, 2.131, 20.475], [0.982, 0.574, 23.143], [8.819, 2.324, 24.244], [10.114, 4.079, 24.612], [10.068, 2.331, 22.658], [6.183, 7.489, 21.02], [7.674, 7.574, 24.668], [0.983, 7.574, 23.14], [8.818, 9.324, 24.243], [2.423, 7.572, 24.666], [10.067, 9.333, 22.656], [10.066, 5.833, 22.657], [9.813, 3.362, 16.424], [0.861, 0.482, 20.934], [1.368, 9.135, 19.052], [5.24, 7.327, 17.0], [2.095, 5.822, 22.854], [1.971, 0.702, 19.154], [6.232, 7.574, 23.142], [7.466, 0.191, 15.178], [6.232, 0.573, 23.142], [0.609, 4.311, 20.93], [7.346, 5.823, 22.856], [10.114, 7.579, 24.613], [0.397, 6.745, 15.381], [3.568, 2.323, 24.244], [4.818, 2.33, 22.66], [4.863, 4.078, 24.615], [4.864, 0.575, 24.614], [4.816, 5.832, 22.658], [2.096, 9.23, 16.09], [10.177, 6.512, 13.234], [3.697, 7.783, 20.497], [8.16, 6.584, 14.674], [2.445, 4.443, 17.336], [2.355, 0.505, 17.256], [2.993, 5.419, 19.897], [5.602, 6.071, 18.761], [5.658, 1.71, 16.687], [5.521, 5.643, 16.059], [2.448, 5.128, 15.397], [8.749, 0.018, 17.041], [8.206, 5.415, 19.765], [7.434, 3.301, 16.764], [0.809, 3.541, 15.082], [10.182, 2.834, 13.26], [7.702, 3.104, 19.218], [9.169, 7.0, 16.184], [9.6, 8.878, 16.437]]}, "structure_after_r2SCAN": {"cell_angstrom": [10.5, 10.5, 30.0], "elements": "O Si O Si O O O Si Si Si Si O O O O O O O Si O O O O O O O O Si Si O O O Si Si Si Si O O O O O Si O Si Si O O Si O O O Si Si Si O O Si O O O O O O O O O O Si Si O O Si O O O Hf Hf O O O O Hf Hf O O Hf O O O Hf Hf O Hf O O O O O O Hf Hf Hf O Hf Hf O O O O O O O O O Hf Hf Hf O O O O Hf Hf O O O Hf O O Hf O Hf Hf O Hf O O O O Hf O O O O Pb Pb O O O O O O Pb O Pb Ta O O O Pb Pb Ta O", "tags": "0001110010001000011100110010001011000011000011100001111111001111101111101221112211222212211111211122221112111111111222212222221111212121221222221111111111111111111", "positions_angstrom": [[5.39, 8.342, 5.963], [2.246, 3.444, 6.047], [2.34, 6.485, 8.031], [3.554, 8.989, 11.019], [9.077, 5.188, 10.805], [6.388, 9.305, 12.988], [1.194, 2.421, 5.329], [0.856, 8.887, 6.545], [7.705, 4.484, 10.24], [4.861, 2.137, 6.661], [2.404, 6.354, 6.402], [0.125, 1.775, 7.654], [9.608, 9.593, 10.516], [1.341, 10.381, 6.108], [5.27, 7.155, 8.279], [6.27, 3.005, 6.673], [5.158, 4.375, 8.522], [3.204, 3.751, 9.968], [1.988, 1.148, 11.204], [5.488, 6.87, 12.828], [3.773, 2.955, 5.754], [7.704, 4.504, 8.557], [8.832, 10.458, 12.837], [3.914, 4.829, 12.198], [3.962, 6.274, 6.033], [1.108, 8.76, 8.143], [2.458, 8.051, 10.265], [6.443, 4.4, 7.526], [5.823, 9.786, 6.577], [7.312, 9.922, 5.988], [7.287, 0.434, 10.261], [1.628, 7.661, 5.807], [5.502, 5.316, 12.385], [6.787, 1.751, 11.054], [0.986, 2.712, 8.634], [5.941, 8.342, 9.134], [6.418, 5.698, 6.534], [5.719, 9.681, 8.205], [3.141, 10.56, 10.886], [0.165, 8.543, 12.798], [4.353, 1.982, 8.213], [0.433, 1.247, 6.151], [5.031, 0.62, 6.103], [8.786, 10.09, 6.54], [10.104, 9.811, 12.061], [5.004, 8.626, 10.406], [3.73, 8.723, 12.598], [1.553, 7.498, 9.044], [9.752, 8.802, 6.278], [9.444, 0.815, 5.689], [1.853, 4.984, 5.712], [2.738, 3.979, 11.497], [0.13, 5.139, 10.298], [5.124, 8.354, 13.399], [0.768, 0.481, 12.023], [2.48, 2.464, 12.07], [7.313, 0.062, 13.433], [5.39, 2.395, 10.515], [0.121, 3.906, 9.282], [8.699, 10.322, 8.156], [7.505, 8.366, 9.531], [6.408, 5.176, 10.974], [6.171, 4.456, 13.537], [0.367, 6.605, 9.68], [1.474, 1.709, 9.786], [2.088, 3.343, 7.646], [1.292, 4.797, 11.426], [8.289, 9.825, 9.628], [4.538, 3.117, 9.335], [7.859, 2.946, 10.76], [6.701, 1.377, 12.625], [5.295, 6.881, 6.677], [9.572, 1.847, 15.746], [7.075, 1.14, 24.356], [6.747, 9.89, 22.543], [4.198, 6.378, 20.252], [9.404, 6.592, 20.274], [9.57, 11.082, 18.382], [9.516, 1.144, 24.306], [4.218, 9.896, 22.347], [5.265, 9.224, 18.36], [6.965, 5.052, 15.286], [0.385, 4.64, 22.832], [1.824, 4.638, 24.358], [4.266, 8.144, 24.305], [8.221, 6.39, 23.932], [5.031, 4.56, 20.644], [7.075, 4.64, 24.36], [1.498, 2.89, 22.544], [1.048, 4.568, 18.916], [4.379, 9.889, 20.11], [3.114, 0.792, 19.541], [6.77, 7.832, 19.102], [2.245, 3.112, 19.435], [1.825, 1.139, 24.358], [5.056, 2.89, 18.496], [4.786, 8.593, 14.945], [7.112, 0.911, 17.548], [6.747, 2.891, 22.545], [2.97, 6.389, 23.933], [2.97, 9.888, 23.932], [5.635, 4.641, 22.833], [8.762, 4.247, 14.511], [1.686, 7.855, 18.832], [9.919, 9.917, 20.14], [1.497, 9.89, 22.544], [8.776, 5.344, 16.833], [8.395, 8.599, 19.914], [0.32, 8.099, 20.7], [7.323, 7.824, 17.162], [5.402, 1.095, 20.713], [-0.09, 6.772, 18.436], [-0.079, 3.08, 18.069], [2.789, 7.955, 17.093], [4.118, 2.621, 20.172], [0.384, 1.14, 22.832], [8.221, 2.89, 23.934], [9.516, 4.645, 24.302], [9.47, 2.897, 22.348], [5.552, 8.066, 20.742], [7.076, 8.14, 24.357], [0.385, 8.14, 22.83], [8.22, 9.89, 23.932], [1.825, 8.138, 24.356], [9.469, 9.899, 22.346], [9.469, 6.398, 22.347], [10.1, 3.838, 16.153], [0.368, 1.066, 20.667], [0.998, 9.687, 18.811], [4.828, 7.741, 16.783], [1.497, 6.388, 22.543], [1.195, 1.359, 18.69], [5.635, 8.14, 22.832], [7.436, 0.246, 15.005], [5.634, 1.139, 22.831], [-0.031, 4.909, 20.552], [6.748, 6.389, 22.546], [9.516, 8.145, 24.303], [0.175, 6.897, 15.403], [2.97, 2.889, 23.934], [4.22, 2.895, 22.349], [4.265, 4.644, 24.305], [4.266, 1.141, 24.304], [4.219, 6.398, 22.348], [1.538, 9.685, 15.712], [9.787, 6.577, 13.318], [3.105, 8.284, 20.15], [8.052, 6.964, 14.823], [1.275, 4.896, 16.932], [1.763, 0.974, 16.858], [2.451, 5.95, 19.414], [5.143, 6.592, 18.522], [5.3, 1.774, 16.57], [5.326, 6.077, 15.86], [2.171, 5.625, 15.127], [8.659, 0.47, 16.681], [7.646, 6.061, 19.568], [6.773, 3.526, 16.498], [0.834, 3.858, 14.499], [9.804, 2.804, 13.258], [7.192, 3.646, 18.795], [9.04, 7.241, 16.412], [9.529, 9.205, 16.356]]}, "run_times": ["melt and quench of 2 cells with the learned potential PET-MAD, 64 runs (163 atoms): 2,686 to 6,185 s each on 4 vCPUs (AMD EPYC).", "r²SCAN relaxation, 128 runs (163 atoms): 104 to 767 s each on 16 vCPUs (AMD EPYC, Intel Xeon).", "HSE06 single point, 4 runs (163 atoms): 394 to 766 s each on 16 vCPUs (AMD EPYC, Intel Xeon)."]}